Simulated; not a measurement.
{"formula": "PrInO3", "space_group": "Pnma", "property": "self-trapping of a carrier as a small polaron", "of": {"carrier": "electron"}, "method": {"name": "r²SCAN supercell at one k-point, searched from several distortions in PBEsol, with the carrier's self-interaction avoided by taking its energy from an orbital of the distorted, neutral cell and its forces from a run with a twentieth of it", "program": "VASP 6.6.1, with our DFT code for the permittivities", "known_error": "In 34 cases in oxides and halides, of which only three were free holes, it agreed with measurement on whether a carrier traps itself."}, "notes": ["A starting distortion around a single atom was calculated for In, and for no other element. The 4f shell of Pr is frozen, so the electron can't go into it here. If it does in the real crystal, it is trapped more deeply.", "The remaining notes are on the crystal's structure and ground state.", "Pr is calculated as trivalent, with its 4f electrons held in the core, so their moment and levels are left out. Its PAW file is pslibrary's, regenerated with an added f projector that was set by agreement with VASP.", "Pr's filled 4f level can really lie above the anions' bands, and narrow the gap greatly.", "The gap in r²SCAN is usually too narrow, unless a real 4f level lies inside it."], "caution": "The crystal's structure or ground state is in some doubt; see the notes after the results.", "values": {"trapping_energy_eV": 0.0}, "structure": {"cell": {"a": 5.958, "b": 8.205, "c": 5.676}, "sites": [["Pr", "4c", 0.0606, 0.25, 0.4812], ["In", "4a", 0, 0, 0], ["O", "4c", 0.4526, 0.25, 0.6182], ["O", "8d", 0.1971, 0.5618, 0.6945]], "relaxed_in": "r²SCAN", "starting_structure": "a calculated one from the Materials Project"}, "ground_state": {"method": "r²SCAN", "program": "our DFT code", "energy_above_hull_meV_per_atom": 0, "magnetic_order_without_4f_moments": "none"}, "notes_on_the_results": {"notes": ["The supercell has 80 atoms, and its images lie 11.4 Å apart. In that cell, at one mean-value k-point, away from Γ, VASP relaxed two starting distortions with PBEsol, in which none bound the electron, and then the likeliest of them with r²SCAN. In r²SCAN, at that k-point, the undistorted cell's lowest empty orbital is 51% on In, 41% on O and 8% on Pr, counting only what lies within spheres about the atoms, which would miss much of it if it is s-like.", "No self-trapped electron was found. From the likeliest starting structure it spread too far to count as localised in both functionals, even when the forces that it exerts on the atoms were artificially increased. So the trapping energy is given as 0. A large polaron, wider than the cell, isn't ruled out.", "The remaining notes are on the crystal's structure and ground state.", "Learned potentials relaxed some other structures of this formula and put them higher, and DFT didn't calculate them, so one may still be lower."]}, "run_times": {"this_property": ["Our DFT code, r²SCAN single point (20 atoms, 36 k-points): 7 s on 4 vCPUs (AMD EPYC 9R45).", "Our DFT code, r²SCAN DFPT Γ-point phonons, permittivity and Born charges with their ground state (20 atoms, 36 k-points, 144-point k-mesh for the field's response in a reduced basis): 27 min on 4 vCPUs (Intel Xeon 6975P-C).", "pydefect, finite-size charge corrections: 3 s on 4 vCPUs (AMD EPYC)."]}}